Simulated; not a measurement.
{"formula": "Cd4Te3S", "space_group": "Pmn2_1", "property": "point defect", "of": {"defect": "Cd vacancy", "site": ["Cd", "4b", 0.2339, 0.6756, 0.0019]}, "method": {"name": "HSE06 supercell at one k-point, with the atoms held where r²SCAN+rVV10 left them after a search in PBEsol, and corrected for its size", "program": "VASP 6.6.1, with our DFT code for the band gap and the permittivities, and pydefect 0.10.1 for the correction", "known_error": "This sort of defect wasn't checked systematically, but donors' levels deeper than 0.1 eV were 0.3 eV from measured ones on average, and anion vacancies' 0.5 eV; it binds localised holes less deeply than our study in r²SCAN, by up to 2 eV in the widest gaps."}, "notes": ["Charges from +4 to −2 were calculated, in a supercell of 48 atoms whose images lie 10.7 Å apart. There, at one mean-value k-point, away from Γ, VASP relaxed 58 defect structures with PBEsol, and then, with r²SCAN+rVV10, the best at each charge that the defect held. A relaxation stops, often at its first step in the second functional, once it is predicted to gain under 4 meV more in the first or 8 meV in the second, and that gain is counted. One that runs out of steps may have up to 50 meV left. The size correction (after Kumagai and Oba) uses a static permittivity of 9.9 to 10.5 by axis. Of three sites it is on the one that is lowest at a charge of −2, by 0.00 and 0.04 eV in PBEsol. Its other charges were started only there, and on another site its levels may differ.", "At a charge of 0 or above, the vacancy's holes can bond the anions around it in many ways. So further starting structures brought those anions together, or moved one towards the empty site. The most promising new structures, if any, were also relaxed in r²SCAN+rVV10, and count where it finds them clearly lower. A still lower one isn't ruled out.", "The remaining notes are on the crystal's structure and ground state.", "The gap in r²SCAN+rVV10 is typically 20 to 30% too narrow, by our tests.", "With spin–orbit coupling a gap in r²SCAN+rVV10 is usually too narrow, so it needn't be nearer the real one than the gap without."], "caution": "Some of these results are doubtful; see the notes after them.", "values": {"host_band_gap_eV": 1.64, "stable_charges": [2, 0, -2], "further_charges_may_be_stable": true, "transition_levels": [{"charges": "+2/0", "above_valence_band_eV": 0.49, "below_conduction_band_eV": 1.15}, {"charges": "0/-2", "above_valence_band_eV": 0.65, "below_conduction_band_eV": 0.99}]}, "structure": {"cell": {"a": 8.967, "b": 7.758, "c": 7.35}, "sites": [["Cd", "2a", 0, 0.1373, 0], ["Cd", "2a", 0, 0.8262, 0.4629], ["Cd", "4b", 0.2339, 0.6756, 0.0019], ["Te", "2a", 0, 0.1593, 0.6167], ["Te", "4b", 0.248, 0.3298, 0.1184], ["S", "2a", 0, 0.8284, 0.1166]], "relaxed_in": "r²SCAN+rVV10", "starting_structure": "a calculated one from the Alexandria database"}, "ground_state": {"method": "r²SCAN+rVV10", "program": "our DFT code", "energy_above_hull_meV_per_atom": 14, "magnetic_order": "none"}, "notes_on_the_results": {"notes": ["VASP then ran HSE06 on five of the defect's structures and on the perfect cell, with the atoms held. Those are the states that were stable in r²SCAN or might become so, and the hybrid hasn't tested any other charge. The valence-band top is the perfect cell's highest level, moved by r²SCAN's step from its k-point to the true top, and the gap of 1.6 eV is HSE06's by our DFT code. These values leave out spin–orbit coupling, which narrows the ground state's gap by 0.19 eV.", "As the Fermi level rises through the gap, the defect's charge goes from +2 to 0, then −2. (+2/0) lies 0.49 eV above the valence-band top and 1.15 eV below the conduction-band bottom. It takes more than one electron at once, and there the charge +1 lies at most 0.49 eV higher (which is what a free hole adds to the charge of 0), so the size of any negative U isn't known. (0/−2) lies 0.65 eV above the valence-band top and 0.99 eV below the conduction-band bottom. It takes more than one electron at once, but there the charge −1 lies 0.03 eV higher, so near that a negative U isn't shown.", "Counting from the valence-band top, the study from r²SCAN+rVV10's energies, in the same gap, has (+2/−1) unsettled at 0.30 eV; (−1/−2) at 0.81 eV. That study's energy at a charge of −1 isn't plain r²SCAN's, whose self-interaction tends to spread a carrier. The trapped hole's energy is taken from its orbital, as calculated in the same structure without that carrier.", "At a charge of −2, its nearest S (at first 2.55 Å away) moves about 0.1 Å inwards, and its 3 nearest Te (at first 2.83 Å away) move about 0.25 Å inwards. At a charge of 0, one Te atom nearby moves 1.2 Å towards the site, and then has 1 Te at 2.83 Å and 2 Cd at 2.88 to 2.95 Å. At a charge of +2, one Te atom nearby moves 3.5 Å, into the empty site, and then has 1 S at 2.72 Å and 2 Te at 2.88 to 2.91 Å.", "With self-interaction taken out, the study in r²SCAN traps a hole 0.81 eV from the valence-band top, at a charge of −1. Methods can differ by half an eV or more on such a carrier, even on one structure.", "At a charge of +2 it has in effect become Te on Cd's site beside a vacancy of Te. No barrier to that change was calculated, so a plain vacancy may persist, with other levels. Only the nearest neighbours are listed, so longer bonds may be left out.", "The remaining notes are on the crystal's structure and ground state.", "The ground state's band edges weren't searched for again with spin–orbit coupling, so its gap with that may be too wide."]}, "run_times": {"this_property": ["Our DFT code, r²SCAN single point, 2 runs (16 atoms): 22 s (3×3×3 k-mesh) and 55 s (96 k-points) on 4 vCPUs (AMD EPYC).", "Our DFT code, r²SCAN single point with band energies (16 atoms, 3×3×3 k-mesh, bands at 57 k-points): 32 s on 16 vCPUs (AMD EPYC).", "Our DFT code, r²SCAN single point with band energies (16 atoms, 3×3×3 k-mesh, bands at 4 k-points): 27 s on 4 vCPUs (AMD EPYC).", "Our DFT code, HSE06 single point (16 atoms, 36 k-points): 2.6 min on 32 vCPUs (AMD EPYC).", "Our DFT code, r²SCAN single point with band energies (16 atoms, 54 k-points, bands at 4 k-points): 31 s on 4 vCPUs (AMD EPYC).", "Our DFT code, r²SCAN DFPT Γ-point phonons, permittivity and Born charges with their ground state (16 atoms, 54 k-points, 250-point k-mesh for the density and further k-points of its own for the field's response): 7.2 min on 16 vCPUs (AMD EPYC).", "pydefect, finite-size charge corrections, 60 runs: 2 to 3 s each on 4 vCPUs, summing to 2.2 min.", "Its runs, timed or not, include those on the perfect crystal, and the semilocal search for the defect's structures."]}}